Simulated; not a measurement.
{"formula": "AgSbO3", "space_group": "R-3", "property": "relaxed structure and formation energy", "method": {"name": "r²SCAN", "program": "dft", "known_error": "On oxides and halides in our tests, it missed measured formation enthalpies by 0.07 eV per atom and volumes by 1% on average. Its competing phases and elements may have used one too. Put on one zero, their energies agreed within 0.13 meV per atom in nine of ten, but about one magnetic run in fifty ended in another state."}, "notes": ["A learned potential took the relaxation's first steps, and DFT finished it. No distortion of lower symmetry was looked for, except any that an order of spins or orbitals brings, so the crystal may be unstable against one.", "The values with spin–orbit coupling rest on a further run, with no atom moved. All the others leave it out.", "The hull is built from a list of measured and predicted phases of these elements, in the same method. Most of those were relaxed by a learned potential and then loosely by DFT, which in a few left the potential's cell as it was.", "In our tests the cohesive energies of 22 transition metals missed by 0.4 eV per atom on average, and a compound carries its elements' errors in proportion.", "The formation energy is relative to fcc Ag, rhombohedral Sb and O₂ molecules.", "A real form can lie above another if it is made at high pressure or temperature. DFT can also misrank two forms, as r²SCAN puts rutile above anatase, and hcp Co above bcc.", "r²SCAN puts Cu's and Ag's filled d levels too high, so such a compound's gap is typically 0.8 to 1.5 eV too narrow, and can close."], "caution": "Some of these results are doubtful; see the notes after them.", "values": {"formation_energy_eV_per_atom": -1.132, "energy_above_hull_meV_per_atom": 19, "cohesive_energy_eV_per_atom": 3.92, "band_gap_eV": 0.67, "gap_is_direct": false, "least_direct_gap_eV": 0.69, "density_g_per_cm3": 6.67, "volume_Å3_per_atom": 13.81, "magnetic_order": "none", "formation_energy_with_spin_orbit_eV_per_atom": -1.122, "band_gap_with_spin_orbit_eV": 0.63, "least_direct_gap_with_spin_orbit_eV": 0.65, "dimensions_of_bonding": 3, "is_polar": false, "nearest_neighbours_Å": {"Sb–O": 1.99, "Ag–O": 2.39}, "neighbours": {"Ag": "6 O (3 at 2.39 and 3 at 2.69 Å) [AgO₆ octahedron, uneven bonds, angles 63 to 102°]", "Sb": "6 O (3 at 1.99 and 3 at 2.01 Å) [SbO₆ octahedron, angles 79 to 99°]", "O": "2 Sb at 1.99 and 2.01 Å (101° apart) and 2 Ag at 2.39 and 2.69 Å"}, "shortest_distances_of_other_pairs_Å": {"Sb–Sb": 3.09, "Ag–Ag": 3.22, "Ag–Sb": 3.32}, "lowest_mixture_of_other_formulas": [{"formula": "AgSb5O13", "space_group": "Cmcm", "share_of_atoms": 0.543, "formation_energy_eV_per_atom": -1.372, "structure_is_by_analogy": true}, {"formula": "Ag3SbO4", "space_group": "P4_122", "share_of_atoms": 0.457, "formation_energy_eV_per_atom": -0.77, "structure_is_from": "the Materials Project"}], "energy_above_that_mixture_meV_per_atom": -35}, "measured": ["The measured optical gap is 2.5 eV, at room temperature, by spectroscopic ellipsometry, on a pressed pellet, taken here to be of the form with space group R-3 (Oudah et al., Inorganic Chemistry, 2024).", "Measured: band gap 2.5 eV (ilmenite, ceramic, 300 K, spectroscopic ellipsometry).", "Measured on AgSbO3 (Fd-3m): band gap 2.3 eV (powder, spectroscopic ellipsometry).", "Measured on AgSbO3 (Fd-3m): volume 13.44 Å³/atom (298 K, diffraction)."], "structure": {"cell": {"a": 5.341, "c": 16.773}, "sites": [["Ag", "6c", 0, 0, 0.1392], ["Sb", "6c", 0, 0, 0.3371], ["O", "18f", 0.0068, 0.3883, 0.9333]], "relaxed_in": "r²SCAN", "before_relaxation": {"source": "a calculated one from the Materials Project", "space_group": "R-3", "cell": {"a": 5.342, "c": 16.706}, "sites": [["Ag", "6c", 0, 0, 0.1388], ["Sb", "6c", 0, 0, 0.3371], ["O", "18f", 0.0068, 0.3888, 0.933]]}}, "notes_on_the_results": {"notes": ["With a gap as narrow as this crystal's, r²SCAN can put the wrong valley lowest, as it does in Ge.", "In a separate calculation of its elastic constants at 0 K, a strain lowered the structure's energy, so it came out mechanically unstable. These values are for it undistorted.", "The crystal lies 19 meV per atom above another structure of this formula, a measured one (COD 4336321) in space group Fd-3m. That structure has a formation energy of −1.151 eV per atom and 13.6 Å³ per atom, and is listed with 20 atoms in its primitive cell. On its own mesh of k-points, that structure's gap is 0.9 eV in r²SCAN (a full calculation, which looks between those k-points, may find it up to 1 eV narrower, or closed).", "The relaxed crystal is itself among the listed phases, one from the Materials Project, and the Materials Project or the COD lists a sample in its space group.", "No lower state came from starting with parallel or opposed spins.", "The band gap is indirect, from a point near k = (0.28, −0.09, 0.53) to Γ. The least direct gap lies at Γ. Here k is in the reciprocal axes of the conventional cell."]}, "run_times": {"relaxation_and_ground_state": ["r²SCAN single point, 6 runs (10 atoms): from 4 s (98 k-points, light settings) to 9 s (400 k-points) on 4 vCPUs, summing to 41 s.", "r²SCAN relaxation (10 atoms, 196 k-points, 5 steps): 7 s on 16 vCPUs (AMD EPYC).", "r²SCAN single point with band energies (10 atoms, 196 k-points, bands at 139 k-points): 13 s on 16 vCPUs (Intel Xeon).", "r²SCAN single point with band energies (10 atoms, 196 k-points, bands at 18 k-points): 14 s on 4 vCPUs (Intel Xeon).", "r²SCAN+SOC single point with band energies (10 atoms, 98 k-points, bands at 10 k-points): 7 s on 16 vCPUs (AMD EPYC).", "Together these used 11 vCPU-minutes."]}}